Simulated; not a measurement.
{"material": "amorphous Si₅₄Ca₂₇La₁₉ oxide", "family": "silicate glasses and oxynitrides", "design": {"base": "Si", "second": "Ca", "second_percent": 27, "third": "La", "third_percent": 19, "fourth": null, "fourth_percent": 0, "nitrogen": 0}, "nominal_atomic_percent": {"Ca": 10.25, "La": 7.21, "O": 62.05, "Si": 20.49}, "method": "One cell of this glass, which learned potentials quenched from the melt and DFT then relaxed. One cell's values scatter about the glass's. Springs kept the hot anions from pairing. So fast a quench leaves more disorder than a real glass has, and the composition may really crystallise or unmix. VASP then calculated the cells in r²SCAN+rVV10 at one k-point, without spin. A cell counts as relaxed if no force is over 0.15 eV/Å. A learned potential proposes how the ions follow a strain or a field, and directions in which it slides are pinned. That can leave one cell's modulus a fifth too high. The moduli are Voigt's averages, an upper bound. Neighbours are counted within 1.32 times the cation's usual distance to its three nearest anions, and their means are over the cations. The mean bond length averages each kind of bond's median. The formation energy is from the elements' crystals and molecules, whose runs had their own cutoff and k-meshes, with no correction. The electrons' responses are plain r²SCAN's. The spectrum is of independent electrons on a finer mesh, with the empty bands raised by HSE06's shift. Tauc's line is fitted where α is 30,000 to 200,000 per cm, and no gap is given where it ends well below the cells' lowest transitions. The index is at 633 nm, from ε∞ in a finite field, with that spectrum's dispersion.", "check_against_measurements": {"summary": "Against measurements on dense films and bulk glasses of oxides and oxynitrides, this method's mean error, and its root-mean-square error in a change, were: density 1% low and 5% (45 cases); Young's modulus 18% low and 21% (29 cases); index 1% high and 3% (34 cases); dielectric constant κ 3% low and 37% (76 cases); Tauc gap 13% low and 23% (31 cases, and 1 with no value). Over amorphous materials of all sorts, they were 1% high and 2% for 50 bond lengths, and 1% high and 13% for 53 coordination numbers. No formation energy or thermal conductivity was compared.", "properties": {"density": {"bar": "met", "least_change_taken_as_resolved": "12%"}, "Young's modulus": {"bar": "missed, with an error in a change of 21% (23% among films), against a bar of 11% and 64% for predicting no change", "least_change_taken_as_resolved": "26%"}, "refractive index": {"bar": "missed, with an error in a change of 4.1% among films, against a bar of 3.5% and 19% for predicting no change", "least_change_taken_as_resolved": "7%"}, "dielectric constant κ": {"bar": "missed, with an error in a change of 37% (45% among films), against a bar of 15% and 90% for predicting no change", "least_change_taken_as_resolved": "45%"}, "Tauc gap": {"bar": "missed, with an error in a change of 23%, against a bar of 9% and 39% for predicting no change", "least_change_taken_as_resolved": "26%"}, "mean bond length": {"bar": "missed, with an error in a change of 2.7% among films, against a bar of 2% and 22% for predicting no change", "least_change_taken_as_resolved": "4%"}, "mean coordination number": {"bar": "missed, with an error in a change of 13% (15% among films), against a bar of 10% and 69% for predicting no change", "least_change_taken_as_resolved": "17%"}}}, "atoms_in_the_cell": {"Ca": 10, "La": 8, "O": 64, "Si": 21}, "density_g_per_cm3": 3.579, "youngs_modulus_gpa": 64.454, "mean_coordination": 5.256, "mean_bond_length_angstrom": 2.124, "formation_energy_ev_per_atom": -3.291, "static_dielectric_constant": 9.647, "refractive_index": 1.699, "tauc_gap_ev": 6.477, "bulk_modulus_gpa": 68.029, "shear_modulus_gpa": 24.013, "electronic_dielectric_constant": 2.839, "hse06_gap_between_levels_at_gamma_ev": 5.603, "failures": [], "structure_from_the_learned_potential": {"cubic_cell_side_angstrom": 11.334, "positions_angstrom": {"Ca": [[8.691, 0.11, 8.855], [4.734, 2.061, 10.635], [2.379, 10.53, 11.101], [0.273, 5.799, 1.515], [9.638, 8.316, 6.761], [5.516, 7.577, 5.909], [10.066, 7.472, 10.217], [1.782, 1.959, 1.681], [8.605, 2.035, 6.047], [8.211, 7.627, 3.572]], "La": [[6.261, 3.399, 2.656], [3.946, 1.834, 5.862], [4.723, 7.141, 1.975], [1.234, 2.196, 9.429], [3.914, 4.951, 7.98], [0.239, 0.09, 4.881], [7.286, 10.566, 0.795], [1.559, 7.615, 5.555]], "O": [[1.771, 5.743, 7.044], [10.306, 1.593, 1.852], [4.662, 1.63, 3.582], [1.643, 2.099, 4.098], [6.951, 7.813, 1.378], [9.861, 6.503, 8.032], [4.795, 5.139, 3.224], [7.593, 2.103, 8.102], [10.382, 9.452, 8.845], [7.637, 6.18, 10.531], [7.898, 8.808, 10.502], [1.131, 7.341, 3.241], [0.806, 7.348, 11.05], [6.953, 3.297, 5.13], [0.166, 9.814, 3.356], [5.812, 8.35, 3.827], [4.505, 9.427, 9.345], [0.417, 4.136, 5.445], [2.31, 0.115, 6.115], [6.161, 3.937, 9.763], [8.06, 3.722, 0.12], [3.738, 3.266, 1.077], [3.116, 8.431, 0.616], [3.28, 0.367, 1.54], [6.012, 0.154, 9.971], [7.596, 8.689, 5.949], [5.237, 10.502, 2.636], [5.458, 7.515, 10.718], [6.538, 4.604, 7.348], [4.223, 11.262, 7.707], [4.002, 4.163, 5.6], [1.765, 10.255, 8.494], [11.245, 3.747, 2.942], [8.922, 4.452, 6.482], [1.291, 3.737, 0.358], [3.596, 6.671, 4.877], [6.177, 10.719, 5.176], [5.871, 1.263, 1.311], [2.902, 1.069, 10.072], [11.131, 4.134, 7.915], [0.203, 9.651, 6.536], [2.112, 3.139, 7.304], [4.977, 2.66, 7.948], [10.072, 1.856, 4.397], [10.241, 5.26, 11.174], [2.846, 5.863, 0.617], [10.355, 7.835, 4.694], [5.139, 7.068, 8.092], [6.621, 10.257, 7.796], [11.013, 0.556, 8.049], [5.941, 5.075, 0.864], [10.255, 2.543, 10.672], [7.143, 6.03, 5.115], [3.103, 7.154, 9.641], [9.099, 0.257, 11.179], [0.494, 0.611, 0.02], [8.951, 4.228, 9.124], [8.572, 3.453, 2.818], [2.251, 4.662, 3.654], [8.629, 11.11, 6.433], [10.083, 7.69, 2.088], [3.243, 8.977, 6.578], [7.739, 10.011, 3.079], [3.179, 4.053, 9.949]], "Si": [[1.09, 3.61, 4.084], [7.302, 10.222, 6.292], [6.467, 3.215, 8.266], [9.925, 2.691, 3.022], [7.056, 7.592, 11.112], [6.906, 4.771, 10.979], [6.274, 9.891, 3.733], [10.347, 1.171, 0.28], [3.673, 5.139, 4.368], [4.579, 7.812, 9.373], [2.866, 10.391, 7.224], [0.143, 10.33, 8.043], [7.347, 4.671, 5.894], [9.473, 3.989, 10.662], [1.068, 4.303, 6.91], [11.082, 8.229, 3.24], [2.816, 4.234, 0.188], [2.374, 7.264, 11.131], [9.685, 4.934, 7.868], [4.66, 0.675, 2.273], [5.365, 10.69, 8.752]]}}, "structure_relaxed_by_dft": {"cubic_cell_side_angstrom": 11.319, "positions_angstrom": {"Ca": [[8.674, 0.073, 8.862], [4.731, 2.063, 10.604], [2.365, 10.508, 11.1], [0.272, 5.78, 1.506], [9.607, 8.309, 6.748], [5.513, 7.537, 5.897], [10.067, 7.466, 10.191], [1.788, 1.943, 1.676], [8.612, 2.016, 6.068], [8.192, 7.592, 3.554]], "La": [[6.239, 3.393, 2.651], [3.946, 1.824, 5.851], [4.737, 7.141, 1.96], [1.235, 2.186, 9.421], [3.924, 4.937, 7.973], [0.214, 0.08, 4.851], [7.291, 10.564, 0.815], [1.558, 7.601, 5.548]], "O": [[1.776, 5.734, 7.05], [10.303, 1.618, 1.846], [4.652, 1.62, 3.583], [1.636, 2.097, 4.082], [6.955, 7.854, 1.359], [9.854, 6.498, 8.011], [4.791, 5.142, 3.216], [7.594, 2.093, 8.111], [10.364, 9.439, 8.835], [7.646, 6.196, 10.522], [7.88, 8.838, 10.455], [1.105, 7.303, 3.248], [0.805, 7.351, 11.051], [6.952, 3.254, 5.124], [0.15, 9.786, 3.332], [5.808, 8.334, 3.825], [4.48, 9.41, 9.318], [0.422, 4.129, 5.445], [2.293, 0.12, 6.099], [6.153, 3.963, 9.747], [8.054, 3.723, 0.112], [3.757, 3.257, 1.088], [3.127, 8.417, 0.624], [3.275, 0.35, 1.54], [5.985, 0.154, 9.978], [7.562, 8.668, 5.954], [5.24, 10.48, 2.626], [5.457, 7.508, 10.693], [6.54, 4.597, 7.328], [4.207, 11.256, 7.698], [4.0, 4.152, 5.591], [1.756, 10.254, 8.483], [11.22, 3.767, 2.943], [8.919, 4.438, 6.458], [1.296, 3.718, 0.371], [3.59, 6.661, 4.884], [6.159, 10.714, 5.175], [5.867, 1.265, 1.309], [2.899, 1.065, 10.094], [11.117, 4.124, 7.918], [0.195, 9.643, 6.522], [2.116, 3.122, 7.303], [4.979, 2.653, 7.95], [10.045, 1.869, 4.391], [10.246, 5.255, 11.135], [2.84, 5.849, 0.627], [10.311, 7.827, 4.683], [5.136, 7.047, 8.073], [6.605, 10.26, 7.798], [10.987, 0.568, 8.045], [5.945, 5.097, 0.874], [10.247, 2.537, 10.638], [7.129, 6.0, 5.075], [3.098, 7.132, 9.634], [9.098, 0.257, 11.166], [0.501, 0.606, 0.026], [8.921, 4.228, 9.102], [8.554, 3.483, 2.799], [2.247, 4.664, 3.643], [8.622, 11.077, 6.43], [10.053, 7.652, 2.074], [3.235, 8.961, 6.577], [7.745, 10.006, 3.098], [3.185, 4.041, 9.942]], "Si": [[1.086, 3.611, 4.075], [7.279, 10.206, 6.294], [6.472, 3.216, 8.263], [9.903, 2.713, 3.016], [7.054, 7.616, 11.078], [6.906, 4.786, 10.967], [6.27, 9.876, 3.735], [10.342, 1.178, 0.279], [3.668, 5.134, 4.36], [4.568, 7.797, 9.352], [2.855, 10.382, 7.211], [0.134, 10.324, 8.031], [7.343, 4.643, 5.867], [9.465, 3.984, 10.632], [1.07, 4.292, 6.913], [11.047, 8.202, 3.228], [2.823, 4.221, 0.2], [2.374, 7.249, 11.126], [9.67, 4.926, 7.85], [4.656, 0.667, 2.268], [5.343, 10.682, 8.75]]}}, "run_times": ["melt and quench on the learned potential PET-MAD-S 1.6 (with VASP's single points, to correct its pressure), 6 runs (100 to 103 atoms): 8,041 to 8,543 s each on 4 vCPUs (AMD EPYC).", "r²SCAN+rVV10 relaxation in VASP, 6 runs (100 to 103 atoms): 540 to 758 s each on 16 vCPUs (AMD EPYC, Intel Xeon).", "r²SCAN response to a field in VASP, 4 runs (100 to 103 atoms): 1,873 to 4,536 s each on 16 vCPUs (AMD EPYC, Intel Xeon).", "r²SCAN+rVV10 force constants in VASP, 4 runs (100 to 103 atoms): 910 to 1,222 s each on 16 vCPUs (AMD EPYC, Intel Xeon).", "r²SCAN+rVV10 elastic constants in VASP, 6 runs (100 to 103 atoms): 1,227 to 2,300 s each on 16 vCPUs (AMD EPYC, Intel Xeon).", "HSE06 levels in VASP, 4 runs (100 to 103 atoms): 261 to 547 s each on 16 vCPUs (AMD EPYC, Intel Xeon).", "r²SCAN optical spectrum in VASP, 4 runs (100 to 103 atoms): 1,043 to 1,372 s each on 16 vCPUs (AMD EPYC)."]}